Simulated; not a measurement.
{"formula": "K2CaNpSe4", "space_group": "P2/m", "property": "magnetic ordering temperature, exchange couplings and magnons", "method": {"name": "r²SCAN linear response, with a classical Monte Carlo", "program": "The DFT code and UppASD 6.0.2", "known_error": "Our tests had too few crystals with such spins to give its error."}, "notes": ["These values belong to the calculated collinear order, which may well not be the real one, and another order would have others.", "The spins are turned slightly, with all the electrons free to relax, and the energy is mapped on E = −Σ J e·e over pairs of unit vectors, so a positive J favours parallel spins.", "The response is on a k-mesh of 128 points, with 92 empty bands and a smearing of 0.05 eV.", "The Curie–Weiss temperature is much rougher than an ordering temperature, and can have the wrong sign where couplings compete.", "With the same couplings, quantum spins S would have mean-field and Curie–Weiss temperatures (S + 1)/S times as large as these classical ones.", "The remaining notes are on the crystal's structure and ground state.", "A partly filled 5f shell has several states in r²SCAN, and a calculation can end in one that is up to 0.1 eV per atom above the lowest, with another gap and another ranking of the magnetic orders.", "The ground state's moments on neptunium are the spins alone, without the orbital moments that spin–orbit coupling brings. The real moments on neptunium, and their order, may be quite different, or they may vanish.", "r²SCAN puts the filled 5f levels of neptunium too high and the empty ones too low, so the real gap may be much wider than r²SCAN's.", "r²SCAN+rVV10 can choose the wrong magnetic order, or give one to a crystal that really has none."], "caution": "Some of these results are doubtful; see the notes after them.", "structure": {"cell": {"a": 7.314, "b": 4.262, "c": 7.898, "beta": 107.84}, "sites": [["K", "1a", 0, 0, 0], ["K", "1e", 0.5, 0.5, 0], ["Ca", "1f", 0, 0.5, 0.5], ["Np", "1g", 0.5, 0, 0.5], ["Se", "2m", 0.251, 0, 0.7074], ["Se", "2n", 0.2737, 0.5, 0.2922]], "relaxed_in": "r²SCAN+rVV10", "starting_structure": "a calculated one from the Alexandria database"}, "values": {"curie_temperature_K": null}, "ground_state": {"method": "r²SCAN+rVV10", "program": "dft", "energy_above_hull_meV_per_atom": 0, "magnetic_order": "ferromagnetic", "kind_of_order_is_decided_in_this_method": false}, "notes_on_the_results": {"notes": ["Because of the f moments of Np, none of the figures below is given as a value.", "In this calculation it is an insulator. Its spins are Np 3.00 μB, with what they induce around them. Spin–orbit coupling is left out, and the functional describes the f moments of Np badly, so what follows may be far from the truth.", "The chief couplings in meV, each with the first atom's number of such neighbours: Np–Np +2.05 (2 at 4.26 Å), −0.25 (4 at 8.47 Å), −0.31 (2 at 8.52 Å), −0.02 (6 at 8.97 Å).", "All of one atom's couplings add up to: Np +2.47 meV. The model fades them out between 7 and 14 Å, and each sum is of the faded ones, though the chief couplings are given whole.", "Cooled in UppASD, the model ends in another collinear order, 1.0 meV per spin below this order. That gain is 45.8% of the cooled state's energy. In that state the Np–Np pairs at 8.47 Å that are parallel in this order have a mean cosine of −1.00, and the Np–Np pairs at 8.97 Å that are parallel in this order have a mean cosine of −0.33.", "In a classical Monte Carlo (UppASD) the cooled state orders at 7.6 K, against 18 K in mean field. That state isn't the collinear order that was calculated. Couplings from small turns may not hold so far from the calculated order, so they suggest only that turning some spins would lower it. The Curie–Weiss temperature is +9.6 K for these classical spins.", "In our tests this response put near neighbours' couplings up to about 4 meV too far in favour of the order that it started from. With couplings as weak as these, that can decide whether the order is stable, and raise its temperature and its magnons' energies and speeds.", "The remaining notes are on the crystal's structure and ground state.", "The magnetic order is undecided, since the states that were compared may fill their orbitals differently."]}, "run_times": {"this_property": ["r²SCAN single point (8 atoms, 72 k-points, spin-polarised, light settings): 92 s on 4 vCPUs (Intel Xeon).", "r²SCAN single point with exchange couplings (8 atoms, 128 k-points, spin-polarised): 6.2 min on 16 vCPUs (Intel Xeon).", "UppASD, classical Heisenberg Monte Carlo temperature scan with the model's ground state (1 spin and 21 couplings per cell, supercells of some thousands of spins): 44 s on 16 vCPUs (AMD EPYC).", "Together these used 1.9 vCPU-hours."]}}